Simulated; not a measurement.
{"series": "On oxides, a metal atom takes 4 SCH₃", "what_changes": "the surface", "about": "These values are gathered from the members' own records, and the series may have further members that aren't given here. A pair of members is compared in the methods that have both. The methods disagree on it if two put it in opposite orders, each by more than any stated margin, and it's otherwise too close to tell if one is within that margin. Signs are counted likewise. A percentage is null where the mean size is within the margin. Agreement between methods doesn't show that they're right.", "quantities": [{"quantity": "the energy to take up the last ligand from its acid, in eV", "methods_and_checks": ["A model of a step in thermal atomic layer etching. Materials and reagents are varied systematically, so this pair needn't be a known or workable etch. Each value is the energy of its equation's right side less the left, so a large positive one is a very unfavourable step. What isn't in square brackets is a gas. Each gas is the one written molecule, though some would condense or form dimers, as those of Al and Ga do strongly. Plane-wave PAW DFT, with no zero-point terms. Learned potentials proposed the structures, r²SCAN+rVV10 converged them, and any other method is a single point on those. RPBE has no dispersion term, so can put a state that dispersion binds, as it does a large adsorbed molecule, far too high. This sort missed our check against whether acetylacetone etches oxide powders continuously, a little or not at all, which tests only an order. Over 9 cases, the energy of an atom's whole removal from one flat face in r²SCAN+rVV10 put 7 of 20 like pairs (35%) in the measured order, where the mark was 75% and chance gives 50%. So these energies alone don't tell which oxides an acid etches. No other acid was tested. Split afterwards, 4 of 6 pairs of one valence were right, but only 3 of the other 14. The likely reason is that these energies lack the entropy of the gas that is used up, and so favour a metal that takes more ligands. With two or more ligands on the atom, one search alone can miss a far lower form. "], "members": [{"member": "amorphous SiO₂ with 1.4 free OH per nm²", "note": "No reliable value was found."}, {"member": "bare monoclinic HfO₂(-111)", "note": "[Hf with 3 SCH₃, 3 H] + CH₃SH → [Hf with 4 SCH₃, 4 H]. With 3 SCH₃, 2 of the surface's own O have changed site. That state's energy includes this, on which the methods can differ much. With 4 SCH₃, 1 of the surface's own O has changed site. That state's energy includes this, on which the methods can differ much. With 4 SCH₃, the Hf atom has moved 2.2 Å from its site, and is already partly removed. By a learned potential, the surface with 3 SCH₃ on its Hf atom and 3 H on its O atoms is metastable by about 1.3 eV.", "r²SCAN+rVV10": -0.62, "HSE06-D3(BJ)": -0.71, "rev-vdW-DF2": -0.67, "ωB97M-V": -0.57}, {"member": "bare monoclinic ZrO₂(-111)", "note": "[Zr with 3 SCH₃, 3 H] + CH₃SH → [Zr with 4 SCH₃, 4 H]. With 3 SCH₃, 2 of the surface's own O have changed site. That state's energy includes this, on which the methods can differ much. With 4 SCH₃, 1 of the surface's own O has changed site. That state's energy includes this, on which the methods can differ much. With 4 SCH₃, the Zr atom has moved 2.2 Å from its site, and is already partly removed. By a learned potential, the surface with 3 SCH₃ on its Zr atom and 3 H on its O atoms is metastable by about 0.8 eV.", "r²SCAN+rVV10": -0.59, "HSE06-D3(BJ)": -0.6, "rev-vdW-DF2": -0.58, "RPBE": -0.71, "ωB97M-V": -0.48}, {"member": "bare rutile SnO₂(110)", "note": "One of its states wasn't found as a sound minimum, though it may have one."}, {"member": "bare rutile TiO₂(110)", "note": "[Ti with 3 SCH₃, 3 H] + CH₃SH → [Ti with 4 SCH₃, 4 H]. With 3 SCH₃, the Ti atom has moved 5.3 Å from its site, and is already partly removed. With 4 SCH₃, the Ti atom has moved 5.4 Å from its site, and is already partly removed. By a learned potential, the surface with 3 SCH₃ on its Ti atom and 3 H on its O atoms is metastable by about 1.4 eV. Its own record lists a doubt.", "r²SCAN+rVV10": -0.18, "HSE06-D3(BJ)": -0.21, "rev-vdW-DF2": -0.11, "RPBE": 0.7}]}, {"quantity": "the energy for the atom to leave with its ligands, in eV", "methods_and_checks": ["A model of a step in thermal atomic layer etching. Materials and reagents are varied systematically, so this pair needn't be a known or workable etch. Each value is the energy of its equation's right side less the left, so a large positive one is a very unfavourable step. What isn't in square brackets is a gas. Each gas is the one written molecule, though some would condense or form dimers, as those of Al and Ga do strongly. Plane-wave PAW DFT, with no zero-point terms. Learned potentials proposed the structures, r²SCAN+rVV10 converged them, and any other method is a single point on those. RPBE has no dispersion term, so can put a state that dispersion binds, as it does a large adsorbed molecule, far too high. This sort missed our check against whether acetylacetone etches oxide powders continuously, a little or not at all, which tests only an order. Over 9 cases, the energy of an atom's whole removal from one flat face in r²SCAN+rVV10 put 7 of 20 like pairs (35%) in the measured order, where the mark was 75% and chance gives 50%. So these energies alone don't tell which oxides an acid etches. No other acid was tested. Split afterwards, 4 of 6 pairs of one valence were right, but only 3 of the other 14. The likely reason is that these energies lack the entropy of the gas that is used up, and so favour a metal that takes more ligands. With two or more ligands on the atom, one search alone can miss a far lower form. "], "members": [{"member": "amorphous SiO₂ with 1.4 free OH per nm²", "note": "No reliable value was found."}, {"member": "bare monoclinic HfO₂(-111)", "note": "[Hf with 4 SCH₃, 4 H] → [vacancy, 4 H] + Hf(SCH₃)₄. With 4 SCH₃, 1 of the surface's own O has changed site. That state's energy includes this, on which the methods can differ much. With 4 SCH₃, the Hf atom has moved 2.2 Å from its site, and is already partly removed.", "r²SCAN+rVV10": 5.16, "HSE06-D3(BJ)": 5.63, "rev-vdW-DF2": 4.48, "RPBE": 1.71, "ωB97M-V": 5.5}, {"member": "bare monoclinic ZrO₂(-111)", "note": "[Zr with 4 SCH₃, 4 H] → [vacancy, 4 H] + Zr(SCH₃)₄. With 4 SCH₃, 1 of the surface's own O has changed site. That state's energy includes this, on which the methods can differ much. With 4 SCH₃, the Zr atom has moved 2.2 Å from its site, and is already partly removed. By a learned potential, the surface with 4 SCH₃ on its Zr atom and 4 H on its O atoms is metastable by about 0.5 eV.", "r²SCAN+rVV10": 5.02, "HSE06-D3(BJ)": 5.59, "rev-vdW-DF2": 4.43, "RPBE": 1.69, "ωB97M-V": 5.41}, {"member": "bare rutile SnO₂(110)", "note": "One of its states wasn't found as a sound minimum, though it may have one."}, {"member": "bare rutile TiO₂(110)", "note": "[Ti with 4 SCH₃, 4 H] → [vacancy, 4 H] + Ti(SCH₃)₄. With 4 SCH₃, the Ti atom has moved 5.4 Å from its site, and is already partly removed. By a learned potential, the surface with 4 SCH₃ on its Ti atom and 4 H on its O atoms is metastable by about 0.6 eV. Its own record lists a doubt.", "r²SCAN+rVV10": 3.07, "HSE06-D3(BJ)": 3.6, "rev-vdW-DF2": 2.73, "RPBE": 0.1}], "agreement": {"margin": 0.03, "all methods but RPBE": {"on_each_member's_sign": {"agree": 3, "disagree": 0}, "on_each_pair's_order": {"agree": 3, "disagree": 0}}, "all methods": {"on_each_member's_sign": {"agree": 3, "disagree": 0}, "on_each_pair's_order": {"agree": 2, "disagree": 0, "too_close_to_tell": 1}}, "HSE06-D3(BJ) against r²SCAN+rVV10": {"on_each_member's_sign": {"agree": 3, "disagree": 0}, "on_each_pair's_order": {"agree": 3, "disagree": 0}, "mean_difference": 0.523, "mean_absolute_difference_as_percent_of_the_mean_size": 11.8, "mean_absolute_difference_in_changes_between_members_as_percent_of_their_mean_size": 4.8}, "rev-vdW-DF2 against r²SCAN+rVV10": {"on_each_member's_sign": {"agree": 3, "disagree": 0}, "on_each_pair's_order": {"agree": 3, "disagree": 0}, "mean_difference": -0.537, "mean_absolute_difference_as_percent_of_the_mean_size": 12.2, "mean_absolute_difference_in_changes_between_members_as_percent_of_their_mean_size": 16.3}, "ωB97M-V against r²SCAN+rVV10": {"on_each_member's_sign": {"agree": 2, "disagree": 0}, "on_each_pair's_order": {"agree": 1, "disagree": 0}, "mean_difference": 0.365, "mean_absolute_difference_as_percent_of_the_mean_size": 7.2, "mean_absolute_difference_in_changes_between_members_as_percent_of_their_mean_size": 35.7}, "RPBE against r²SCAN+rVV10": {"on_each_member's_sign": {"agree": 3, "disagree": 0}, "on_each_pair's_order": {"agree": 2, "disagree": 0, "too_close_to_tell": 1}, "mean_difference": -3.25, "mean_absolute_difference_as_percent_of_the_mean_size": 73.6, "mean_absolute_difference_in_changes_between_members_as_percent_of_their_mean_size": 23.0}}}, {"quantity": "the energy of the whole removal from this site, in eV", "methods_and_checks": ["A model of a step in thermal atomic layer etching. Materials and reagents are varied systematically, so this pair needn't be a known or workable etch. Each value is the energy of its equation's right side less the left, so a large positive one is a very unfavourable step. What isn't in square brackets is a gas. Each gas is the one written molecule, though some would condense or form dimers, as those of Al and Ga do strongly. Plane-wave PAW DFT, with no zero-point terms. Learned potentials proposed the structures, r²SCAN+rVV10 converged them, and any other method is a single point on those. RPBE has no dispersion term, so can put a state that dispersion binds, as it does a large adsorbed molecule, far too high. This sort missed our check against whether acetylacetone etches oxide powders continuously, a little or not at all, which tests only an order. Over 9 cases, the energy of an atom's whole removal from one flat face in r²SCAN+rVV10 put 7 of 20 like pairs (35%) in the measured order, where the mark was 75% and chance gives 50%. So these energies alone don't tell which oxides an acid etches. No other acid was tested. Split afterwards, 4 of 6 pairs of one valence were right, but only 3 of the other 14. The likely reason is that these energies lack the entropy of the gas that is used up, and so favour a metal that takes more ligands. With two or more ligands on the atom, one search alone can miss a far lower form. "], "members": [{"member": "amorphous SiO₂ with 1.4 free OH per nm²", "note": "[surface] + 4 CH₃SH → [vacancy, 4 H] + Si(SCH₃)₄. Around the vacancy, 1 proton lies under the surface, and no way there was calculated. So that state's energy isn't that of binding on top. Around the vacancy, 1 of the surface's own O has changed site. That state's energy includes this, on which the methods can differ much. By a learned potential, the surface without its Si atom and with 4 H in its place is metastable by about 1.1 eV. The reacting Si is in a strained three-membered ring, so it's probably more reactive than most of a silica surface. The whole face can rebuild to a lower form. Its own record lists a doubt.", "r²SCAN+rVV10": -1.26, "HSE06-D3(BJ)": -1.46, "rev-vdW-DF2": -1.13, "RPBE": -0.52, "ωB97M-V": -1.0}, {"member": "bare monoclinic HfO₂(-111)", "note": "[surface] + 4 CH₃SH → [vacancy, 4 H] + Hf(SCH₃)₄.", "r²SCAN+rVV10": 1.13, "HSE06-D3(BJ)": 1.14, "rev-vdW-DF2": 1.14, "RPBE": 1.24, "ωB97M-V": 1.49}, {"member": "bare monoclinic ZrO₂(-111)", "note": "[surface] + 4 CH₃SH → [vacancy, 4 H] + Zr(SCH₃)₄.", "r²SCAN+rVV10": 1.09, "HSE06-D3(BJ)": 1.19, "rev-vdW-DF2": 1.14, "RPBE": 1.23, "ωB97M-V": 1.51}, {"member": "bare rutile SnO₂(110)", "note": "[surface] + 4 CH₃SH → [vacancy, 4 H] + Sn(SCH₃)₄. Its own record lists a doubt.", "r²SCAN+rVV10": -2.19, "HSE06-D3(BJ)": -2.33, "rev-vdW-DF2": -2.16, "RPBE": -1.89, "ωB97M-V": -2.18}, {"member": "bare rutile TiO₂(110)", "note": "[surface] + 4 CH₃SH → [vacancy, 4 H] + Ti(SCH₃)₄. Its own record lists a doubt.", "r²SCAN+rVV10": 0.55, "HSE06-D3(BJ)": 0.71, "rev-vdW-DF2": 0.64, "RPBE": 1.16, "ωB97M-V": 0.85}], "agreement": {"margin": 0.03, "all methods but RPBE": {"on_each_member's_sign": {"agree": 5, "disagree": 0}, "on_each_pair's_order": {"agree": 9, "disagree": 1}}, "all methods": {"on_each_member's_sign": {"agree": 5, "disagree": 0}, "on_each_pair's_order": {"agree": 9, "disagree": 1}}, "HSE06-D3(BJ) against r²SCAN+rVV10": {"on_each_member's_sign": {"agree": 5, "disagree": 0}, "on_each_pair's_order": {"agree": 9, "disagree": 1}, "mean_difference": -0.014, "mean_absolute_difference_as_percent_of_the_mean_size": 9.8, "mean_absolute_difference_in_changes_between_members_as_percent_of_their_mean_size": 10.7}, "rev-vdW-DF2 against r²SCAN+rVV10": {"on_each_member's_sign": {"agree": 5, "disagree": 0}, "on_each_pair's_order": {"agree": 9, "disagree": 0, "too_close_to_tell": 1}, "mean_difference": 0.062, "mean_absolute_difference_as_percent_of_the_mean_size": 5.0, "mean_absolute_difference_in_changes_between_members_as_percent_of_their_mean_size": 3.3}, "ωB97M-V against r²SCAN+rVV10": {"on_each_member's_sign": {"agree": 5, "disagree": 0}, "on_each_pair's_order": {"agree": 9, "disagree": 0, "too_close_to_tell": 1}, "mean_difference": 0.27, "mean_absolute_difference_as_percent_of_the_mean_size": 21.7, "mean_absolute_difference_in_changes_between_members_as_percent_of_their_mean_size": 10.2}, "RPBE against r²SCAN+rVV10": {"on_each_member's_sign": {"agree": 5, "disagree": 0}, "on_each_pair's_order": {"agree": 9, "disagree": 0, "too_close_to_tell": 1}, "mean_difference": 0.38, "mean_absolute_difference_as_percent_of_the_mean_size": 30.5, "mean_absolute_difference_in_changes_between_members_as_percent_of_their_mean_size": 19.2}}}, {"quantity": "the energy of the whole removal from the bulk crystal, in eV", "methods_and_checks": ["A model of a step in thermal atomic layer etching. Materials and reagents are varied systematically, so this pair needn't be a known or workable etch. Each value is the energy of its equation's right side less the left, so a large positive one is a very unfavourable step. What isn't in square brackets is a gas. Each gas is the one written molecule, though some would condense or form dimers, as those of Al and Ga do strongly. Plane-wave PAW DFT, with no zero-point terms. Learned potentials proposed the structures, r²SCAN+rVV10 converged them, and any other method is a single point on those. RPBE has no dispersion term, so can put a state that dispersion binds, as it does a large adsorbed molecule, far too high. This sort missed our check against whether acetylacetone etches oxide powders continuously, a little or not at all, which tests only an order. Over 9 cases, the energy of an atom's whole removal from one flat face in r²SCAN+rVV10 put 7 of 20 like pairs (35%) in the measured order, where the mark was 75% and chance gives 50%. So these energies alone don't tell which oxides an acid etches. No other acid was tested. Split afterwards, 4 of 6 pairs of one valence were right, but only 3 of the other 14. The likely reason is that these energies lack the entropy of the gas that is used up, and so favour a metal that takes more ligands. With two or more ligands on the atom, one search alone can miss a far lower form. "], "members": [{"member": "bare monoclinic HfO₂(-111)", "note": "[Hf's share of the crystal] + 4 CH₃SH → Hf(SCH₃)₄ + 2 H₂O. It doesn't depend on the face.", "r²SCAN+rVV10": 3.64, "HSE06-D3(BJ)": 3.5, "rev-vdW-DF2": 3.31, "RPBE": 2.56, "ωB97M-V": 3.94}, {"member": "bare monoclinic ZrO₂(-111)", "note": "[Zr's share of the crystal] + 4 CH₃SH → Zr(SCH₃)₄ + 2 H₂O. It doesn't depend on the face.", "r²SCAN+rVV10": 3.42, "HSE06-D3(BJ)": 3.4, "rev-vdW-DF2": 3.18, "RPBE": 2.46, "ωB97M-V": 3.83}, {"member": "bare rutile SnO₂(110)", "note": "[Sn's share of the crystal] + 4 CH₃SH → Sn(SCH₃)₄ + 2 H₂O. It doesn't depend on the face. Its own record lists a doubt.", "r²SCAN+rVV10": 0.31, "HSE06-D3(BJ)": -0.06, "rev-vdW-DF2": -0.13, "RPBE": -0.72, "ωB97M-V": 0.34}, {"member": "bare rutile TiO₂(110)", "note": "[Ti's share of the crystal] + 4 CH₃SH → Ti(SCH₃)₄ + 2 H₂O. It doesn't depend on the face. Its own record lists a doubt.", "r²SCAN+rVV10": 2.43, "HSE06-D3(BJ)": 2.42, "rev-vdW-DF2": 2.15, "RPBE": 1.58, "ωB97M-V": 2.75}], "agreement": {"margin": 0.03, "all methods but RPBE": {"on_each_member's_sign": {"agree": 3, "disagree": 1}, "on_each_pair's_order": {"agree": 6, "disagree": 0}}, "all methods": {"on_each_member's_sign": {"agree": 3, "disagree": 1}, "on_each_pair's_order": {"agree": 6, "disagree": 0}}, "HSE06-D3(BJ) against r²SCAN+rVV10": {"on_each_member's_sign": {"agree": 3, "disagree": 1}, "on_each_pair's_order": {"agree": 6, "disagree": 0}, "mean_difference": -0.135, "mean_absolute_difference_as_percent_of_the_mean_size": 5.5, "mean_absolute_difference_in_changes_between_members_as_percent_of_their_mean_size": 10.9}, "rev-vdW-DF2 against r²SCAN+rVV10": {"on_each_member's_sign": {"agree": 3, "disagree": 1}, "on_each_pair's_order": {"agree": 6, "disagree": 0}, "mean_difference": -0.323, "mean_absolute_difference_as_percent_of_the_mean_size": 13.2, "mean_absolute_difference_in_changes_between_members_as_percent_of_their_mean_size": 5.9}, "ωB97M-V against r²SCAN+rVV10": {"on_each_member's_sign": {"agree": 4, "disagree": 0}, "on_each_pair's_order": {"agree": 6, "disagree": 0}, "mean_difference": 0.265, "mean_absolute_difference_as_percent_of_the_mean_size": 10.8, "mean_absolute_difference_in_changes_between_members_as_percent_of_their_mean_size": 10.6}, "RPBE against r²SCAN+rVV10": {"on_each_member's_sign": {"agree": 3, "disagree": 1}, "on_each_pair's_order": {"agree": 6, "disagree": 0}, "mean_difference": -0.98, "mean_absolute_difference_as_percent_of_the_mean_size": 40.0, "mean_absolute_difference_in_changes_between_members_as_percent_of_their_mean_size": 6.9}}}]}